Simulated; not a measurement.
{"formula": "BiAsO4", "space_group": "P2_1/c", "property": "point defect", "of": {"defect": "As vacancy"}, "method": {"name": "HSE06 supercell at one k-point, with the atoms held where r²SCAN left them after a search in PBEsol, and corrected for its size", "program": "VASP 6.6.1, with our DFT code for the band gap and the permittivities, and pydefect 0.10.1 for the correction"}, "notes": ["Charges from +3 to −5 were calculated, in a supercell of 72 atoms whose images lie 9.9 Å apart. There, at one mean-value k-point, away from Γ, VASP relaxed 77 defect structures with PBEsol, and then, with r²SCAN, the best at each charge that the defect held. A relaxation stops, often at its first step in the second functional, once it is predicted to gain under 4 meV more in the first or 8 meV in the second, and that gain is counted. One that runs out of steps may have up to 50 meV left. The size correction (after Kumagai and Oba) uses a static permittivity of 23 to 73 by axis.", "Each charge's spin was chosen at a k-point that splits degenerate levels, and in PBEsol unless another came close there, so a higher one may be the true one. Only the nearest neighbours are listed, so longer bonds may be left out.", "In such a compound of Bi, HSE06's gap may be too wide as well as too narrow, and the levels' depths err with it.", "The remaining notes are on the crystal's structure and ground state.", "With spin–orbit coupling a gap in r²SCAN is usually too narrow, so it needn't be nearer the real one than the gap without."], "caution": "Some of these results are doubtful; see the notes after them.", "structure": {"cell": {"a": 6.744, "b": 7.206, "c": 8.301, "beta": 126.66}, "sites": [["Bi", "4e", 0.1971, 0.1323, 0.2824], ["As", "4e", 0.3137, 0.6636, 0.202], ["O", "4e", 0.1347, 0.6433, 0.6124], ["O", "4e", 0.1629, 0.5035, 0.2372], ["O", "4e", 0.3599, 0.6018, 0.0267], ["O", "4e", 0.3878, 0.2076, 0.1084]], "relaxed_in": "r²SCAN", "starting_structure": "a measured one from the Crystallography Open Database"}, "values": {"host_band_gap_eV": 4.82, "stable_charges": null, "transition_levels": [{"charges": "+3/-1", "above_valence_band_eV": null, "below_conduction_band_eV": null}, {"charges": "-1/-5", "above_valence_band_eV": 2.43, "below_conduction_band_eV": 2.39}]}, "ground_state": {"method": "r²SCAN", "program": "our DFT code", "energy_above_hull_meV_per_atom": 0, "magnetic_order": "none"}, "notes_on_the_results": {"notes": ["VASP then ran HSE06 on ten of the defect's structures and on the perfect cell, with the atoms held. Those are the states that were stable in r²SCAN or might become so, and the hybrid hasn't tested any other charge. The valence-band top is the perfect cell's highest level, moved by r²SCAN's step from its k-point to the true top, and the gap of 4.8 eV is HSE06's by our DFT code. These values leave out spin–orbit coupling, which narrows the ground state's gap by 0.48 eV.", "The study in r²SCAN has these doubts. The closed shell at a charge of +1 came out unstable beside a stable open one, from whose structure it wasn't started. So a lower form or spin of it may have been missed, and its energy and levels aren't settled. The hybrid ran only on its structures, so a level beside a charge of +1 isn't settled here either.", "As the Fermi level rises through the gap, the defect's charge seems to go from +3 to −1, then −5. (+3/−1) isn't settled, and came out 1.82 eV above the valence-band top and 2.99 eV below the conduction-band bottom. It takes more than one electron at once (negative U), and there the charge +2 lies 0.21 eV higher, +1 lies 0.16 eV higher and 0 lies 0.15 eV higher. (−1/−5) lies 2.43 eV above the valence-band top and 2.39 eV below the conduction-band bottom. It takes more than one electron at once (negative U), and there the charge −2 lies 0.26 eV higher, −3 lies 0.53 eV higher and −4 lies 0.71 eV higher.", "Counting from the valence-band top, the study from r²SCAN's energies, in the same gap, has (+3/+2) at 1.57 eV; (+2/−1) at 1.84 eV; (−1/−5) at 2.34 eV. Not all of that study's levels are settled.", "At a charge of −5, its 4 nearest O (at first 1.67 to 1.72 Å away) move by 0.1 to 0.5 Å outwards. At a charge of −1, with two unpaired electrons and 97% of the atoms' spin on two O, one O atom nearby moves 1.3 Å, and then has 1 O at 1.22 Å, while one other O atom moves 0.8 Å away from the site. At a charge of +3, with four unpaired electrons and 95% of the atoms' spin on four O, one O atom nearby moves 1.5 Å, and then has 1 O at 1.22 Å, while 2 other O atoms move 1.4 to 1.5 Å, and 4 atoms have between them formed 2 O–O bonds of 1.22 Å.", "At a charge of +2, HSE06 leaves a force of 1.7 eV/Å, net of any in the perfect cell, on an atom of a localised state that misses being stable by 0.21 eV, so that state might gain up to some tenths of an eV by relaxing.", "At a charge of −3 or above, the vacancy's holes can bond the anions around it in many ways. So further starting structures brought those anions together, or moved one towards the empty site. The most promising new structures, if any, were also relaxed in r²SCAN, and count where it finds them clearly lower. A still lower one isn't ruled out. At a charge of −5 the correction for the cell's size is 1.3 eV. It takes the charge as a point, and hasn't been tested here at so high a charge, so what rests on that state is less sure than usual.", "Another form of this crystal is 1 meV per atom lower, so this one may be unstable to a distortion that this supercell can't hold.", "The remaining notes are on the crystal's structure and ground state.", "Without spin–orbit coupling, a wide gap in r²SCAN of an oxide of Bi is typically within about 10% of the measured edge of absorption."], "on_the_method": {"known_error": "This sort of defect wasn't checked systematically, but donors' levels deeper than 0.1 eV were 0.3 eV from measured ones on average, and anion vacancies' 0.5 eV."}}, "run_times": {"this_property": ["Our DFT code, r²SCAN single point (24 atoms, 36 k-points): 14 s on 4 vCPUs (AMD EPYC).", "Our DFT code, HSE06 single point with band energies (24 atoms, 20 k-points, bands at 5 k-points): 2.2 min on 16 vCPUs (AMD EPYC).", "Our DFT code, r²SCAN single point with band energies (24 atoms, 60 k-points, bands at 4 k-points): 23 s on 4 vCPUs (AMD EPYC).", "Our DFT code, r²SCAN DFPT Γ-point phonons, permittivity and Born charges with their ground state (24 atoms, 36 k-points, further k-points of its own for the field's response): 76 s on 16 vCPUs (AMD EPYC).", "pydefect, finite-size charge corrections, 105 runs: 2 to 5 s each on 4 vCPUs, summing to 4.0 min.", "Its runs, timed or not, include those on the perfect crystal, and the semilocal search for the defect's structures."]}}